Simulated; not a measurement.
{"formula": "Pd4Au3Bi", "space_group": "I4/mmm", "property": "orbital make-up of the electronic states", "method": {"name": "r²SCAN, with Löwdin's projections of the states", "program": "our DFT code", "known_error": "In our tests on 61 crystals, our DFT code and VASP agreed within 0.05 eV on a centre and 1 point on a share nine times in ten, but another choice of orbitals often changes a share by 10 to 60% of itself, and typically moves a centre by 0.1 eV, or by 0.3 for an early metal's d and 0.7 for a metal's p."}, "notes": ["Our DFT code projects the states on free atoms' orbitals, made orthogonal by Löwdin's method, and our own script averages over energy, so counts and shares are approximate.", "A shell's centre is the mean energy of the middle 80% of its filled states, over all its element's atoms, and its marks are the means around their 10% and 90% points. Its count includes its share of the bonds, so a formally empty shell has one too.", "Energies are from the Fermi level, and states are counted down to −12 eV, or −17 for Bi 6s and Bi 6p. A shell may have gaps between its marks, so its centre is a mean and needn't be a level. Weight in a distant band can pull a mark far out, and the centre too.", "Densities of states are of both spins, and are converged to about 5%, except beside narrow peaks and in dips. Those at the Fermi level are averaged over about 0.1 eV, so beside a steep edge they take in its tail.", "The rest of the states lies in shells that aren't named, such as most elements' outer s, or in no orbital, as between the atoms. Most metals' empty p shells aren't projected on, so their neighbours' counts and shares take in part of that weight.", "These states are calculated without spin–orbit coupling, which would split Au 5d and Bi 6p."], "caution": "The crystal's structure or ground state is in some doubt; see the notes after the results.", "values": {"filled_shells": {"Pd 4d": {"electrons_per_atom": 9.4, "centre_eV": -2.59, "lower_mark_eV": -5.0, "upper_mark_eV": -1.2}, "Au 5d": {"electrons_per_atom": 9.7, "centre_eV": -4.14, "lower_mark_eV": -5.6, "upper_mark_eV": -1.8}, "Bi 6s": {"electrons_per_atom": 1.8, "centre_eV": -11.4, "lower_mark_eV": -12.4, "upper_mark_eV": -3.0}, "Bi 6p": {"electrons_per_atom": 3.1, "centre_eV": -4.36, "lower_mark_eV": -6.6, "upper_mark_eV": -0.9}}, "states_at_the_fermi_level_per_eV_per_atom": 0.38, "mean_states_per_eV_per_atom_in_ranges_from_the_fermi_level": {"−1.5 to 0 eV": 0.82, "−0.3 to 0 eV": 0.38, "0 to 0.3 eV": 0.42, "0 to 1.5 eV": 0.33}, "shares_at_the_fermi_level_percent": {"Pd 4d": 42, "Bi 6p": 16, "Au 5d": 11, "Bi 6s": 5, "the rest": 26}, "states_at_the_fermi_level_per_eV_per_atom_of_its_element": {"Pd 4d": 0.32, "Au 5d": 0.11, "Bi 6s": 0.14, "Bi 6p": 0.48}}, "structure": {"cell": {"a": 4.806, "c": 11.886}, "sites": [["Pd", "8g", 0, 0.5, 0.1257], ["Au", "2a", 0, 0, 0], ["Au", "4e", 0, 0, 0.243], ["Bi", "2b", 0, 0, 0.5]], "relaxed_in": "r²SCAN", "starting_structure": "a calculated one from the Alexandria database"}, "ground_state": {"method": "r²SCAN", "program": "our DFT code", "energy_above_hull_meV_per_atom": 15, "magnetic_order": "none"}, "notes_on_the_results": {"notes": ["Within 1.5 eV of the Fermi level the density of states, per eV and atom and averaged over about 0.1 eV, is highest (1.82) at the lower end of that range. Within 1.5 eV of the Fermi level it is lowest (0.24) at +1.25 eV.", "The remaining notes are on the crystal's structure and ground state.", "The crystal's relaxation moved far from the starting structure."]}, "run_times": {"this_property": ["Our DFT code, r²SCAN single point with density of states (8 atoms, 8×8×8 k-mesh, 15×15×15 k-mesh for the density of states): 21 s on 16 vCPUs (AMD EPYC)."]}}